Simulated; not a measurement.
{"formula": "CsBi2Br7", "space_group": "P-1", "property": "surface energy and band edges", "of": {"face": "(0 1 1)", "termination": "2 Br, with CsBr at 0.83 Å beneath it as cut"}, "method": {"name": "r²SCAN+rVV10 on a slab, with HSE06 for the band edges that are marked so", "program": "dft", "known_error": "In our tests on ten faces, ionisation energies were on average 0.4 eV off in HSE06 and 0.8 in r²SCAN, and up to 1.1 and 1.7 too low (MgO), and seven faces' affinities 0.3 and 0.4 eV off on average, and up to 0.9 and 1.2; the surface energy is untested."}, "notes": ["The band edges are the crystal's own, and leave out the face's states in the gap.", "The cut breaks 8.6 Cs–Br (3.83 to 4.02 Å) and 2.1 Bi–Br (2.96 Å) bonds per nm², for the two new faces together.", "The slab is bare and stoichiometric. A learned potential (PET-OMat) chose its cut and starting positions, from which r²SCAN+rVV10 relaxed it, with its middle held. A reconstruction may have been missed.", "The remaining notes are on the crystal's structure and ground state.", "Without spin–orbit coupling, the gap in r²SCAN+rVV10 of a compound of Pb, Bi or Po can be far wider than the real one, as it is in PbTe and Bi₂Te₃.", "With spin–orbit coupling a gap in r²SCAN+rVV10 is usually too narrow, so it needn't be nearer the real one than the gap without."], "structure": {"cell": {"a": 7.518, "b": 9.559, "c": 10.575, "alpha": 76.04, "beta": 83.9, "gamma": 76.41}, "sites": [["Cs", "2i", 0.1105, 0.1377, 0.1863], ["Bi", "2i", 0.1928, 0.2946, 0.5593], ["Bi", "2i", 0.3723, 0.6404, 0.1254], ["Br", "2i", -0.0054, 0.7655, 0.1735], ["Br", "2i", 0.1309, 0.6245, 0.5717], ["Br", "2i", 0.2299, 0.0118, 0.5526], ["Br", "2i", 0.2514, 0.4861, 0.9504], ["Br", "2i", 0.3666, 0.8794, 0.9295], ["Br", "2i", 0.3981, 0.3423, 0.3247], ["Br", "2i", 0.461, 0.7919, 0.2992]], "relaxed_in": "r²SCAN+rVV10", "starting_structure": "a calculated one from the Materials Project", "slab": {"atoms": 60, "thickness_A": 23.1, "surface_cell": {"a": 7.52, "b": 12.43, "gamma": 84.8}}}, "values": {"surface_energy_J_per_m2": 0.21, "ionisation_energy_eV": 6.84, "electron_affinity_eV": 3.66, "ionisation_energy_hse06_eV": 7.2, "electron_affinity_hse06_eV": 3.53, "gap_at_face_eV": 3.06, "empty_surface_states_below_conduction_bottom_eV": 0.13, "tensile_surface_stress_averaged_over_directions_N_per_m": 0.0, "outer_atoms_move_out_from_slab_middle_A": {"Br": {"least": -0.13, "greatest": 0.01}}}, "ground_state": {"method": "r²SCAN+rVV10", "program": "dft", "energy_above_hull_meV_per_atom": 0, "magnetic_order": "none"}, "notes_on_the_results": {"notes": ["The values leave out spin–orbit coupling, which takes the crystal's gap from 3.19 to 2.38 eV, and can move both band edges."]}, "run_times": {"this_property": ["The learned potential PET-OMat, first guess at the structure, which DFT may not use (20 atoms): 8 s on 4 vCPUs (AMD EPYC).", "The learned potential PET-OMat, screening and relaxations of candidate slabs, 3 runs (at most 128 atoms): from 76 s (1 face) to 10 min (17 faces) on 16 vCPUs (AMD EPYC), summing to 13 min.", "r²SCAN+rVV10 relaxation in a fixed cell, 8 runs (6 k-points, cell with vacuum): from 33 s (60 atoms, 2 steps) to 58 s (60 atoms, 5 steps) on 16 vCPUs (AMD EPYC), summing to 6.2 min.", "r²SCAN+rVV10 single point, 15 runs: from 7 s (20 atoms, 18 k-points) to 46 s (60 atoms, 9 k-points, cell with vacuum) on 16 vCPUs (AMD EPYC), summing to 5.7 min.", "r²SCAN+rVV10 single point with band energies, 5 runs: from 8 s (20 atoms, 12 k-points, bands at 1 k-point) to 88 s (60 atoms, 6 k-points, bands at 17 k-points, cell with vacuum) on 16 vCPUs (AMD EPYC), summing to 5.5 min.", "r²SCAN+rVV10 single point with band energies (20 atoms, 8 k-points, bands at 1 k-point): 13 s on 4 vCPUs (AMD EPYC).", "HSE06 single point with band energies (20 atoms, 8 k-points, bands at 4 k-points): 25 s on 32 vCPUs (AMD EPYC).", "HSE06 single point, 4 runs (40 atoms, cell with vacuum): from 47 s (2 k-points) to 1.7 min (4 k-points) on 16 vCPUs (AMD EPYC), summing to 5.5 min.", "Together these used 9.8 vCPU-hours.", "These runs were for 4 cuts of its faces together."]}}